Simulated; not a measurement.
{"formula": "SnI2", "space_group": "C2/m", "property": "Seebeck coefficient against doping and temperature", "of": {"carriers": "electrons"}, "method": {"name": "Boltzmann equation at a constant relaxation time, on r²SCAN's bands with spin–orbit coupling and without rVV10", "program": "The DFT code and BoltzTraP2 26.3.1", "known_error": "In our only tests with gaps over 1 eV in r²SCAN, on three oxides and TiCoSb, whose gaps reach 2.2 eV, it fell short of all 14 measured coefficients, typically by a third. Our checks add no k-points between the lines that a note describes, so a value can occasionally be off by several times what they show, above all where many bands cross near an edge, as in a supercell."}, "notes": ["Each mass is that of one parabolic band with as many electrons and the same conductivity or Seebeck coefficient.", "The values without an axis are for grains of all orientations side by side. In so low a symmetry the axes are the conductivity's principal ones, which are found anew at each doping and temperature.", "While one sign of carrier conducts, the coefficient depends on how the relaxation time changes with energy, and not on its length. The second set of values has scattering in proportion to the density of states, which in doped crystals missed measurements by more, nearly always falling short, and sometimes had the wrong sign.", "Doping only moves the Fermi level in the static crystal's bands, which is crude at 10²¹ per cm³. Phonon drag and polarons are left out, and whether the crystal can be so doped or so heated isn't calculated.", "The remaining notes are on the crystal's structure and ground state.", "The gap of a halide in r²SCAN+rVV10 is typically 25 to 35% too narrow, by our tests.", "With spin–orbit coupling a gap in r²SCAN+rVV10 is usually too narrow, so it needn't be nearer the real one than the gap without."], "structure": {"cell": {"a": 14.224, "b": 4.447, "c": 10.924, "beta": 92.15}, "sites": [["Sn", "2a", 0, 0, 0], ["Sn", "4i", 0.267, 0, 0.308], ["I", "4i", 0.0787, 0, 0.7308], ["I", "4i", 0.3528, 0, 0.9224], ["I", "4i", 0.3604, 0, 0.5609]], "relaxed_in": "r²SCAN+rVV10", "starting_structure": "a calculated one from the Materials Project"}, "values": {"net_doping_per_cm3": [1e+18, 1e+19, 1e+20, 1e+21], "seebeck_coefficient_microvolt_per_K": {"300 K": [-403, -215, -100, -36], "600 K": [-547, -354, -194, -63], "900 K": [-632, -436, -251, -90]}, "seebeck_coefficient_with_scattering_by_density_of_states_microvolt_per_K": {"300 K": [-342, -154, -8, -21], "600 K": [-441, -246, -72, -14], "900 K": [-516, -319, -134, -19]}, "seebeck_coefficient_by_axis_microvolt_per_K": {"best conducting": {"300 K": [-402, -214, -98, -31], "600 K": [-541, -348, -186, -54], "900 K": [-623, -426, -241, -78]}, "second": {"300 K": [-396, -208, -98, -44], "600 K": [-540, -350, -217, -76], "900 K": [-660, -463, -277, -102]}, "third": {"300 K": [-416, -230, -109, -38], "600 K": [-572, -375, -185, -67], "900 K": [-624, -427, -244, -101]}}, "conductivity_over_relaxation_time_1e18_per_ohm_m_s": {"300 K": [0.061, 0.59, 4.5, 27], "600 K": [0.045, 0.44, 3.7, 23], "900 K": [0.032, 0.32, 2.9, 19]}, "conductivity_over_relaxation_time_by_axis_1e18_per_ohm_m_s": {"best conducting": {"300 K": [0.11, 1.0, 7.8, 42], "600 K": [0.076, 0.75, 6.3, 35], "900 K": [0.053, 0.53, 4.8, 29]}, "second": {"300 K": [0.046, 0.44, 3.2, 25], "600 K": [0.031, 0.3, 2.7, 21], "900 K": [0.024, 0.24, 2.3, 18]}, "third": {"300 K": [0.03, 0.29, 2.6, 14], "600 K": [0.026, 0.26, 2.2, 12], "900 K": [0.019, 0.19, 1.7, 11]}}, "undoped_seebeck_coefficient_microvolt_per_K": {"900 K": -314}, "undoped_seebeck_coefficient_with_scattering_by_density_of_states_microvolt_per_K": {"900 K": -684}, "undoped_seebeck_coefficient_by_axis_microvolt_per_K": {"best conducting": {"900 K": -433}, "second": {"900 K": -95}, "third": {"900 K": -290}}, "undoped_conductivity_over_relaxation_time_1e18_per_ohm_m_s": {"900 K": 0.00016}, "undoped_conductivity_over_relaxation_time_by_axis_1e18_per_ohm_m_s": {"best conducting": {"900 K": 0.00024}, "second": {"900 K": 0.00012}, "third": {"900 K": 0.00011}}, "undoped_carriers_of_each_sign_per_cm3": {"900 K": 3100000000000000.0}, "fermi_level_above_the_conduction_band_bottom_eV": {"300 K": [-0.06, 0.01, 0.12, 0.29], "600 K": [-0.19, -0.06, 0.08, 0.28], "900 K": [-0.36, -0.18, 0.01, 0.25]}, "conductivity_mass_in_electron_masses": {"300 K": [0.46, 0.48, 0.62, 1.0], "600 K": [0.63, 0.65, 0.75, 1.2], "900 K": [0.87, 0.88, 0.96, 1.5]}, "seebeck_mass_in_electron_masses": {"300 K": [0.49, 0.51, 0.77, 1.2], "600 K": [0.76, 0.78, 0.98, 1.1], "900 K": [0.98, 0.99, 1.1, 1.1]}, "highest_power_factor_over_relaxation_time_1e10_W_per_m_K2_s": {"300 K": 9.5, "600 K": 18, "900 K": 23}, "doping_at_that_power_factor_per_cm3": {"300 K": 4e+20, "600 K": 3e+20, "900 K": 3e+20}, "seebeck_coefficient_at_that_power_factor_microvolt_per_K": {"300 K": -84, "600 K": -131, "900 K": -165}, "with_a_coefficient_of_at_least_100_microvolt_per_K": {"highest_power_factor_over_relaxation_time_1e10_W_per_m_K2_s": {"300 K": 4.4}, "doping_at_that_power_factor_per_cm3": {"300 K": 1e+20}, "seebeck_coefficient_at_that_power_factor_microvolt_per_K": {"300 K": -100}}, "gap_of_these_bands_eV": 1.7}, "ground_state": {"method": "r²SCAN+rVV10", "program": "dft", "energy_above_hull_meV_per_atom": 0, "magnetic_order": "none"}, "notes_on_the_results": {"notes": ["The bands have a gap of 1.70 eV, against a gap of 1.85 eV without spin–orbit coupling.", "Within 0.3 eV of their bottom, the conduction bands have minima at the zone-boundary point k = (1, 0, −0.5) (one valley), at Γ (one valley, 0.15 eV higher) and at a point near k = (0.14, 0.24, 0.39) (4 valleys, 0.21 eV higher). Here k is in the reciprocal axes of the conventional cell. Valleys with a barrier of under 15 meV between them count as one. Where two bands cross, the interpolation can make the crossing look like a valley.", "The sums count the calculated bands' states within 1.2 eV of the band edges, with BoltzTraP2's limit on the Fermi function's argument (fd._FD_XMAX) set to 60. For the second set, our script finds the mean squared velocity at each energy in bins of 0.005 meV, on up to eight randomly shifted k-meshes.", "BoltzTraP2 interpolated the bands from 1,236 k-points that symmetry leaves distinct, and misses further points near the edges by about 1 meV. The crystal's lattice planes lie up to 10.9 Å apart, so each k-point near a band edge was put on a line of 16 across the zone, at right angles to those planes. As a check, the sums were repeated with lines of half as many, and with a Fourier series that is smoother from one line to the next, each time with other random shifts. That changes the given tables of Seebeck coefficients and conductivities by 3% or less, with a coefficient's size taken as at least 86 μV/K and at most 500.", "The undoped values hang on the gap, and the coefficient above all on the assumption that electrons and holes have the same relaxation time. At 900 K they hold only for a perfect crystal, since a real one's defects can outnumber so few carriers. At 300 and 600 K so few carriers cross the gap that they aren't given.", "The highest power factor is sought among the dopings of 10¹⁷ to 10²¹ per cm³ that give the coefficient the carriers' own sign, and leave the Fermi level within 0.5 eV of the gap. At 300 K its coefficient is under 100 μV/K in size, so the carriers' own conduction of heat would leave a poor thermoelectric."]}, "run_times": {"this_property": ["r²SCAN single point, 2 runs (9 atoms): 7 s (30 k-points) and 16 s (108 k-points) on 4 vCPUs (AMD EPYC).", "r²SCAN single point with band energies (9 atoms, 30 k-points, bands at 80 k-points): 6 s on 16 vCPUs (AMD EPYC).", "r²SCAN single point with band energies, 4 runs (9 atoms, 30 k-points): from 11 s (bands at 15 k-points) to 23 s (bands at 46 k-points) on 4 vCPUs (AMD EPYC), summing to 63 s.", "r²SCAN+SOC single point with band energies, 3 runs (9 atoms, 30 k-points): from 17 s (bands at 35 k-points) to 47 s (bands at 118 k-points) on 16 vCPUs, summing to 1.8 min.", "r²SCAN+SOC single point with band energies, 4 runs (9 atoms, 30 k-points): from 86 s to 14 min (both of those: bands at 245 k-points) on 16 vCPUs (Intel Xeon), summing to 21 min.", "BoltzTraP2, band interpolation and Boltzmann transport, 3 runs (9 atoms, 10 bands): from 12 s (623 irreducible k-points) to 29 s (1,236 irreducible k-points) on 4 vCPUs (AMD EPYC), summing to 61 s.", "BoltzTraP2, band interpolation and search for valleys (9 atoms, 10 bands, 263 irreducible k-points): 3 s on 4 vCPUs (AMD EPYC).", "Together these used 6.4 vCPU-hours."]}}